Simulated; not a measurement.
{"formula": "C6H8Cl2N4S2", "space_group": "P2_1/c", "property": "spin–orbit splittings at the band edges", "method": {"name": "r²SCAN with spin–orbit coupling", "program": "dft", "known_error": "In our tests on 11 semiconductors with no atom heavier than tellurium, r²SCAN's split-off energies were typically 5% under the measured ones (in Carrier and Wei, arXiv:cond-mat/0403409), while its gaps are usually too narrow, and its spin splittings have had only one test against measurement (Sakano et al., arXiv:1205.3005)."}, "notes": ["The bands, and so the gap, were made self-consistent with spin–orbit coupling, with no atom moved.", "The crystal has an inversion, which with time reversal keeps every level twofold, so no band's spins are split.", "Coordinates of k are in the reciprocal axes of the conventional cell.", "The remaining notes are on the crystal's structure and ground state.", "In a crystal of molecules, the gap in r²SCAN+rVV10 was typically 35 to 45% narrower than by G₀W₀ in our tests."], "values": {"r²SCAN_gap_without_the_coupling_eV": 2.79, "r²SCAN_gap_with_the_coupling_eV": 2.79, "valence_top_at": "zone-boundary point k = (0.5, 0, 0)", "conduction_bottom_at": "near k = (0.08, 0.48, 0.03)", "valence_spin_splitting_meV": 0, "valence_spin_splitting_coefficient_α_eV_Å": 0, "conduction_spin_splitting_meV": 0, "conduction_spin_splitting_coefficient_α_eV_Å": 0}, "structure": {"cell": {"a": 4.739, "b": 9.107, "c": 11.778, "beta": 99.59}, "sites": [["C", "4e", 0.0285, 0.2062, 0.1048], ["C", "4e", 0.0424, 0.0753, 0.51], ["C", "4e", 0.2296, 0.1544, 0.4591], ["H", "4e", 0.0446, 0.0125, 0.1882], ["H", "4e", 0.1997, 0.6447, 0.2734], ["H", "4e", 0.2137, 0.6204, 0.8573], ["H", "4e", 0.3476, 0.1216, 0.3924], ["N", "4e", 0.0526, 0.6127, 0.3221], ["N", "4e", 0.0729, 0.6568, 0.9097], ["S", "4e", 0.2665, 0.1682, 0.0122], ["Cl", "4e", 0.4245, 0.6325, 0.7148]], "relaxed_in": "r²SCAN+rVV10", "starting_structure": "a measured one from the Crystallography Open Database"}, "ground_state": {"method": "r²SCAN+rVV10", "program": "dft", "energy_above_hull_meV_per_atom": 169, "magnetic_order": "none"}, "notes_on_the_results": {"notes": ["Without the coupling, neither edge is a threefold level that lies clear of the other bands, so no split-off energy is given.", "The remaining notes are on the crystal's structure and ground state.", "Its volume ends 5% smaller than in the measured structure from which it began. The calculation leaves out thermal and zero-point expansion."]}, "run_times": {"this_property": ["r²SCAN single point (44 atoms, 20 k-points): 27 s on 4 vCPUs (Intel Xeon).", "r²SCAN single point (44 atoms, 84 k-points): 20 s on 16 vCPUs (Intel Xeon).", "r²SCAN single point with band energies, 4 runs (44 atoms, 20 k-points): from 6 s to 14 s (both of those: bands at 20 k-points) on 16 vCPUs, summing to 44 s.", "r²SCAN+SOC single point with band energies (44 atoms, 20 k-points, with a search for the band edges over many further k-points): 21 s on 16 vCPUs (AMD EPYC).", "Together these used 24 vCPU-minutes."]}}